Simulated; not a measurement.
{"formula": "CaMgMo2O8", "space_group": "I-4m2", "property": "spin–orbit splittings at the band edges", "method": {"name": "r²SCAN with spin–orbit coupling", "program": "dft", "known_error": "In our tests on 11 semiconductors with no atom heavier than tellurium, r²SCAN's split-off energies were typically 5% under the measured ones (in Carrier and Wei, arXiv:cond-mat/0403409), while its gaps are usually too narrow, and its spin splittings have had only one test against measurement (Sakano et al., arXiv:1205.3005)."}, "notes": ["The bands, and so the gap, were made self-consistent with spin–orbit coupling, with no atom moved.", "The remaining notes are on the crystal's structure and ground state.", "In a wide-gap oxide of Ti, V, Nb, Ta, Mo or W, the gap in r²SCAN is typically 0 to 15% below the measured edge of absorption, by our tests."], "values": {"r²SCAN_gap_without_the_coupling_eV": 4.16, "r²SCAN_gap_with_the_coupling_eV": 4.14, "valence_top_at": "Γ", "conduction_bottom_at": "Γ", "valence_spin_splitting_meV": 0, "valence_spin_splitting_coefficient_α_eV_Å": "under 0.05", "conduction_spin_splitting_meV": 0, "conduction_spin_splitting_coefficient_α_eV_Å": "under 0.05"}, "structure": {"cell": {"a": 7.093, "c": 6.541}, "sites": [["Ca", "2a", 0, 0, 0], ["Mg", "2c", 0, 0.5, 0.25], ["Mo", "2b", 0, 0, 0.5], ["Mo", "2d", 0, 0.5, 0.75], ["O", "8i", 0.2006, 0, 0.6622], ["O", "8i", 0.308, 0, 0.0804]], "relaxed_in": "r²SCAN", "starting_structure": "a calculated one from the Alexandria database"}, "ground_state": {"method": "r²SCAN", "program": "dft", "energy_above_hull_meV_per_atom": 102, "magnetic_order": "none"}, "notes_on_the_results": {"notes": ["Without the coupling, neither edge is a threefold level that lies clear of the other bands, so no split-off energy is given.", "Spins at the valence edge: the band's two branches lie within 1 meV of each other. Near Γ they have no splitting that is linear in k, or one with a coefficient under 0.05 eV Å. The fit gives about 0.016, which is too small to be resolved here.", "Spins at the conduction edge: the band's two branches lie within 1 meV of each other. Near Γ they have no splitting that is linear in k, or one with a coefficient under 0.05 eV Å. The fit gives about 0.006, which is too small to be resolved here."]}, "run_times": {"this_property": ["r²SCAN+SOC single point with band energies (12 atoms, 4×4×4 k-mesh, with a search for the band edges over many further k-points): 16 s on 16 vCPUs (AMD EPYC)."]}}